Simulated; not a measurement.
{"formula": "MnCO3", "space_group": "R-3c", "property": "the elastic constants, and the bulk, shear and Young's moduli", "method": {"name": "small strains, starting from the crystal as relaxed in PBE+D3", "program": "our DFT code", "run_in": "PBE+D3", "as_run": ["Our DFT code strained the relaxed crystal, in PBE+D3."], "by_quantity": ["bulk modulus: PBE+D3, Hill's mean"], "in_general": "The cell is strained slightly along each independent direction, its atoms are relaxed, and the elastic constants are read from the stresses, in the ground state's own method and magnetic order. The moduli are Hill's means for a dense polycrystal at 0 K. They say how a perfect crystal gives at first, and nothing of when it yields or breaks. Our DFT code, VASP or ABINIT gives the forces and stresses, and our own scripts fit the constants to them. Outside our DFT code they also relax the atoms, and they correct VASP's stress for its cutoff."}, "notes": ["Our DFT code strained the relaxed crystal, in PBE+D3."], "caution": "Some of these results are doubtful; see the notes after them.", "values": {"bulk_modulus_in_GPa": 105, "shear_modulus_in_GPa": 44, "Young's_modulus_in_GPa": 116}, "structure": {"cell": {"a": 4.778, "c": 15.53}, "sites": [["Mn", "6b", 0, 0, 0], ["C", "6a", 0, 0, 0.25], ["O", "18e", 0.2709, 0, 0.25]], "relaxed_in": "PBE+D3", "starting_structure": "a measured one from the Crystallography Open Database"}, "notes_on_the_results": {"notes": ["Elastic constants in GPa (atoms relaxed under strains of about 1%, x along a and y in the plane of a and b): C₁₁ = 205, C₁₂ = 88.9, C₁₃ = 69.9, C₃₃ = 120, C₄₄ = 39.4, C₁₄ = 15.6.", "A polycrystal, by Hill's mean: bulk modulus 105 GPa, shear modulus 44.3 GPa, Young's modulus 116 GPa, Poisson's ratio 0.31."], "on_the_method": {"caveats": ["D3's coefficients change steeply with this crystal's size, which may have given it a false cell, energy, modulus or magnetic order."]}}, "run_times": {"this_calculation": ["Our DFT code, PBE+D3 relaxation in a fixed cell for the elastic constants, 5 runs (10 atoms, 196 k-points, spin-polarised): from 3 s (1 step) to 32 s (6 steps) on 16 vCPUs, summing to 1.7 min."]}}